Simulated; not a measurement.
{"material": "amorphous Hf₀.₇Y₀.₃O₁.₁₃N₀.₄₈ on monolayer WSe₂", "family": "amorphous insulators on monolayer channels", "design": {"channel": "WSe2", "host": "Hf", "guest": "Y", "share": 0.3, "nitrogen": 0.3}, "what": "one cell of amorphous Hf₀.₇Y₀.₃O₁.₁₃N₀.₄₈", "formula": "Hf28Y12N20O44", "method": "Quenched from the melt with the learned potential PET-MAD, which also gave the vibrations, and relaxed with its cell in r²SCAN (our DFT code). The gap with vibrations is from one snapshot, so its difference from the gap at rest is noisy. A gap is at Γ. It passes over one filled level for every 20 anions, and up to as many empty ones that are spread over fewer than ten atoms. The optical permittivity is from r²SCAN in VASP.", "check_against_measurements": {"summary": "This method failed its check, against 20 barriers for holes by photoemission on MoS₂ and WS₂ of one or more layers. A change of insulator was 1.31 eV off (root mean square), where 0.5 was allowed and predicting no change gives 1.28. The values were 1.0 eV off, and the worst, one each of TiO₂ and ZnO, 2.5 eV. Three changes of channel on silica were 0.95 eV off, against 0.57. Six conduction edges by internal photoemission were from 0.4 eV too low to 1.4 eV too high. These figures are from before hydrogen was tethered to the anions in the melt. The channel's gap, which the barrier for electrons subtracts, is unchecked, as are the density, the permittivity and the bonds.", "properties": {}}, "caveats": ["By our own rule, a cell is partly crystallised if its cations' strongest Bragg peak is over half a perfect crystal's. Glassy ones have 0.15 to 0.4 of it, and some lie between.", "The hybrid's gaps of these glasses can miss those of real films by about 2 eV either way. Silica's is 9.9 eV against a measured 8.9 (Afanas'ev and Stesmans, 2000)."], "quench_ps": 13.8, "partly_crystallised": false, "density_g_cm3": 8.241, "optical_permittivity_zz": 4.999, "gap_ev": {"r2scan": 2.68, "hse06": 3.501, "dielectric_dependent_pbe0": 3.85, "dielectric_dependent_pbe0_with_vibrations": 4.13}, "cations": {"Hf": {"anions_around": 5.893, "median_bond_angstrom": 2.123}, "Y": {"anions_around": 6.833, "median_bond_angstrom": 2.359}}, "largest_force_left_ev_angstrom": 0.029, "structure_from_learned_potential": {"lattice_angstrom": [[11.363, 0.0, 0.0], [0.0, 11.363, 0.0], [0.0, 0.0, 11.363]], "sites_fractional": [["N", 0.5659, 0.2121, 0.7857], ["O", 0.7137, 0.5585, 0.7262], ["Hf", 0.8841, 0.9232, 0.2708], ["O", 0.6251, 0.7791, 0.699], ["Hf", 0.27, 0.6977, 0.6132], ["Y", 0.9746, 0.5794, 0.1145], ["O", 0.1725, 0.8346, 0.6825], ["N", 0.7336, 0.7998, 0.2169], ["Y", 0.3894, 0.1034, 0.7834], ["O", 0.1252, 0.1026, 0.649], ["O", 0.5406, 0.5016, 0.5309], ["Y", 0.7542, 0.1431, 0.8096], ["Hf", 0.2181, 0.2765, 0.97], ["O", 0.207, 0.4137, 0.3469], ["O", 0.9482, 0.9303, 0.6741], ["Hf", 0.9263, 0.3295, 0.9606], ["Hf", 0.5409, 0.6152, 0.6821], ["N", 0.0056, 0.2384, 0.3243], ["Y", 0.4056, 0.3994, 0.1833], ["O", 0.6301, 0.7718, 0.4387], ["Hf", 0.0344, 0.0595, 0.0216], ["Y", 0.3615, 0.5562, 0.9038], ["Hf", 0.5405, 0.8613, 0.8563], ["Hf", 0.0929, 0.9694, 0.7597], ["O", 0.892, 0.3912, 0.1308], ["Hf", 0.5047, 0.6408, 0.4028], ["O", 0.1877, 0.639, 0.9127], ["O", 0.0806, 0.3136, 0.5641], ["Y", 0.1326, 0.7903, 0.0258], ["O", 0.6434, 0.4805, 0.9547], ["N", 0.2609, 0.5327, 0.6663], ["Y", 0.7968, 0.8653, 0.0155], ["O", 0.0335, 0.9149, 0.9128], ["Hf", 0.3269, 0.0173, 0.0723], ["O", 0.3691, 0.2495, 0.6403], ["N", 0.9733, 0.5385, 0.3085], ["Hf", 0.1572, 0.2804, 0.2349], ["Hf", 0.6152, 0.675, 0.1397], ["O", 0.9791, 0.559, 0.6431], ["N", 0.2323, 0.1007, 0.9137], ["O", 0.5006, 0.4591, 0.7672], ["Hf", 0.0255, 0.2414, 0.7161], ["Hf", 0.3421, 0.6976, 0.1756], ["N", 0.6178, 0.5354, 0.2778], ["Hf", 0.6261, 0.3832, 0.3949], ["O", 0.6444, 0.2542, 0.5375], ["N", 0.1642, 0.6583, 0.1787], ["Hf", 0.8967, 0.3782, 0.3303], ["N", 0.7453, 0.0259, 0.3326], ["O", 0.4526, 0.9916, 0.9359], ["N", 0.3023, 0.1899, 0.1681], ["N", 0.4407, 0.5867, 0.0844], ["Y", 0.0893, 0.5311, 0.7913], ["Hf", 0.7406, 0.1094, 0.4895], ["O", 0.2049, 0.4004, 0.1077], ["O", 0.349, 0.5983, 0.3352], ["N", 0.8901, 0.0183, 0.1147], ["O", 0.0072, 0.9847, 0.4046], ["O", 0.8941, 0.1541, 0.5551], ["Hf", 0.7051, 0.4174, 0.133], ["N", 0.5637, 0.3075, 0.1058], ["O", 0.8376, 0.7499, 0.8445], ["N", 0.9222, 0.5048, 0.9162], ["Hf", 0.5226, 0.321, 0.6538], ["Hf", 0.3884, 0.1431, 0.3299], ["N", 0.1015, 0.3382, 0.8443], ["O", 0.9496, 0.7637, 0.0796], ["O", 0.3779, 0.3513, 0.9388], ["O", 0.1649, 0.7, 0.4731], ["O", 0.9612, 0.1281, 0.8503], ["Hf", 0.7964, 0.8402, 0.7007], ["N", 0.461, 0.3022, 0.3623], ["Hf", 0.7725, 0.594, 0.901], ["Hf", 0.8398, 0.4681, 0.6369], ["O", 0.0574, 0.2338, 0.065], ["Hf", 0.0555, 0.1437, 0.4625], ["N", 0.7934, 0.4551, 0.4685], ["Hf", 0.5427, 0.8841, 0.5571], ["O", 0.4956, 0.7639, 0.2545], ["O", 0.4598, 0.9436, 0.7056], ["O", 0.8619, 0.3163, 0.7355], ["Hf", 0.5995, 0.9237, 0.268], ["O", 0.7053, 0.9515, 0.8452], ["O", 0.8442, 0.7467, 0.5616], ["Y", 0.2575, 0.3705, 0.5323], ["O", 0.947, 0.7757, 0.347], ["O", 0.7706, 0.5922, 0.0911], ["O", 0.4462, 0.7022, 0.8104], ["N", 0.7364, 0.3033, 0.2805], ["Y", 0.8044, 0.6596, 0.384], ["O", 0.2293, 0.1724, 0.4057], ["N", 0.7584, 0.2566, 0.968], ["Hf", 0.562, 0.3292, 0.9308], ["O", 0.6306, 0.7503, 0.9733], ["O", 0.5076, 0.0067, 0.4336], ["Hf", 0.1444, 0.5847, 0.3358], ["O", 0.4353, 0.0048, 0.2185], ["O", 0.1545, 0.9765, 0.1167], ["N", 0.4383, 0.7237, 0.5568], ["Y", 0.0177, 0.8228, 0.5153], ["O", 0.6386, 0.987, 0.1091], ["O", 0.7015, 0.9804, 0.6014], ["Y", 0.7291, 0.1461, 0.1452], ["O", 0.3244, 0.8338, 0.0639]]}, "structure_after_r2scan": {"lattice_angstrom": [[11.921, -0.086, -0.466], [-0.086, 11.053, -0.382], [-0.466, -0.382, 10.812]], "sites_fractional": [["N", 0.5553, 0.205, 0.7781], ["O", 0.7131, 0.5506, 0.7326], ["Hf", 0.8689, 0.8938, 0.2713], ["O", 0.6269, 0.7908, 0.7013], ["Hf", 0.289, 0.7243, 0.6469], ["Y", 0.9682, 0.5901, 0.1721], ["O", 0.1825, 0.8524, 0.7222], ["N", 0.7218, 0.7851, 0.2041], ["Y", 0.3771, 0.1081, 0.7851], ["O", 0.1049, 0.1057, 0.6451], ["O", 0.5924, 0.5528, 0.5064], ["Y", 0.7319, 0.1475, 0.7889], ["Hf", 0.2133, 0.2755, 0.9598], ["O", 0.2637, 0.4083, 0.3876], ["O", 0.9494, 0.9185, 0.6819], ["Hf", 0.9167, 0.3293, 0.9727], ["Hf", 0.551, 0.6245, 0.6771], ["N", 0.0272, 0.196, 0.2815], ["Y", 0.4211, 0.3862, 0.1904], ["O", 0.602, 0.7995, 0.4127], ["Hf", 0.021, 0.0794, 0.1066], ["Y", 0.3526, 0.523, 0.8533], ["Hf", 0.5429, 0.8765, 0.878], ["Hf", 0.0964, 0.9907, 0.7869], ["O", 0.8935, 0.3822, 0.1601], ["Hf", 0.4937, 0.6502, 0.3829], ["O", 0.2128, 0.6266, 0.944], ["O", 0.0619, 0.3098, 0.5149], ["Y", 0.1099, 0.8072, 0.048], ["O", 0.6384, 0.4846, 0.965], ["N", 0.245, 0.556, 0.6746], ["Y", 0.7905, 0.8613, 0.011], ["O", 0.0179, 0.9569, 0.9399], ["Hf", 0.3184, 0.02, 0.0798], ["O", 0.3592, 0.2315, 0.6269], ["N", 0.0571, 0.469, 0.3154], ["Hf", 0.1744, 0.3016, 0.256], ["Hf", 0.5916, 0.6305, 0.1007], ["O", 0.9968, 0.6346, 0.6511], ["N", 0.223, 0.0921, 0.9082], ["O", 0.4886, 0.453, 0.7174], ["Hf", 0.0079, 0.2615, 0.6873], ["Hf", 0.3155, 0.6616, 0.116], ["N", 0.6079, 0.5152, 0.2618], ["Hf", 0.6497, 0.3875, 0.406], ["O", 0.6794, 0.2733, 0.5696], ["N", 0.1552, 0.6679, 0.1922], ["Hf", 0.9339, 0.3508, 0.3559], ["N", 0.7229, 0.0095, 0.3219], ["O", 0.4321, 0.9952, 0.9458], ["N", 0.3078, 0.1961, 0.1812], ["N", 0.4366, 0.5446, 0.0458], ["Y", 0.0789, 0.5412, 0.8036], ["Hf", 0.748, 0.1305, 0.4665], ["O", 0.2313, 0.4025, 0.1142], ["O", 0.3551, 0.5798, 0.2894], ["N", 0.8658, 0.0209, 0.1335], ["O", 0.9986, 0.951, 0.4045], ["O", 0.9048, 0.1646, 0.5174], ["Hf", 0.7207, 0.3975, 0.1404], ["N", 0.5675, 0.2856, 0.1055], ["O", 0.8389, 0.7441, 0.8458], ["N", 0.9324, 0.5109, 0.9456], ["Hf", 0.5134, 0.2938, 0.6209], ["Hf", 0.392, 0.1428, 0.3553], ["N", 0.1404, 0.3453, 0.7997], ["O", 0.9423, 0.7883, 0.1183], ["O", 0.3743, 0.3114, 0.9094], ["O", 0.1824, 0.7199, 0.4858], ["O", 0.9177, 0.195, 0.8178], ["Hf", 0.7965, 0.8556, 0.7065], ["N", 0.4923, 0.2951, 0.4051], ["Hf", 0.7777, 0.5857, 0.9115], ["Hf", 0.848, 0.5497, 0.6192], ["O", 0.0585, 0.2441, 0.0426], ["Hf", 0.0703, 0.1154, 0.4445], ["N", 0.8214, 0.4807, 0.444], ["Hf", 0.5423, 0.9005, 0.5651], ["O", 0.4831, 0.7393, 0.2055], ["O", 0.4626, 0.943, 0.7186], ["O", 0.9237, 0.4142, 0.6996], ["Hf", 0.5918, 0.8972, 0.2449], ["O", 0.711, 0.9626, 0.851], ["O", 0.808, 0.7314, 0.5647], ["Y", 0.2353, 0.3666, 0.5766], ["O", 0.9228, 0.7235, 0.3487], ["O", 0.7743, 0.5764, 0.1146], ["O", 0.4351, 0.7042, 0.7967], ["N", 0.7497, 0.2729, 0.3071], ["Y", 0.7542, 0.6623, 0.3674], ["O", 0.2308, 0.1605, 0.4111], ["N", 0.7517, 0.2734, 0.9746], ["Hf", 0.5493, 0.3281, 0.9308], ["O", 0.6371, 0.7248, 0.948], ["O", 0.4808, 0.0365, 0.4783], ["Hf", 0.1925, 0.5849, 0.3499], ["O", 0.4461, 0.0107, 0.2262], ["O", 0.1544, 0.9834, 0.1524], ["N", 0.4361, 0.7249, 0.5449], ["Y", 0.0137, 0.7866, 0.5312], ["O", 0.6178, 0.9474, 0.0636], ["O", 0.7084, 0.002, 0.6033], ["Y", 0.6995, 0.1259, 0.1412], ["O", 0.3003, 0.8336, 0.0662]]}, "run_times": ["r²SCAN and HSE06 on the channel in our DFT code, 2 runs (3 to 12 atoms): 24 to 45 s each on 16 vCPUs (AMD EPYC, Intel Xeon).", "melt, quench and vibrations of the glass with PET-MAD, 6 runs (104 atoms): 1,529 to 2,790 s each on 4 vCPUs (AMD EPYC).", "r²SCAN relaxation of the glass in our DFT code, 6 runs (104 atoms): 143 to 904 s each on 16 vCPUs (AMD EPYC, Intel Xeon).", "levels of the glass in our DFT code, once with HSE06 and twice with dielectric-dependent PBE0, 6 runs (104 atoms): 432 to 828 s each on 16 vCPUs (AMD EPYC, Intel Xeon).", "melt and quench of the film with PET-MAD, 16 runs (134 atoms): 1,832 to 3,941 s each on 4 vCPUs (AMD EPYC).", "relaxation of the sheet on the film with PET-MAD and D3, 16 runs (170 atoms): 437 to 946 s each on 4 vCPUs (AMD EPYC).", "r²SCAN+rVV10 relaxation of the stack in our DFT code, 16 runs (170 atoms): 100 to 447 s each on 16 vCPUs (AMD EPYC, Intel Xeon)."]}